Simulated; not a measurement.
{"formula": "LiFeAs2O7", "space_group": "C2", "property": "piezoelectric response", "method": {"name": "r²SCAN+U (U = 2.5 eV on Fe), from the Berry phases and stresses of strained cells, the Born charges and the vibrations at Γ, at 0 K", "program": "dft", "known_error": "In our tests of r²SCAN on three crystals like wurtzite, d₃₃ was 2 to 20% from the measured one, and a soft crystal's coefficients, or those whose electrons' and atoms' parts largely cancel, can be much further off; none of those tests was on a magnet."}, "notes": ["The coefficients are the independent ones of one domain, in Voigt's notation, with x along a and y in the plane of a and b. e is for a held strain, and d for a free crystal. Both change sign in the inverted crystal.", "The remaining notes are on the crystal's structure and ground state.", "In our tests on oxides, the gap in r²SCAN with a U missed measured ones by 0.5 eV on average, and was about as often too wide as too narrow.", "r²SCAN+U can choose the wrong magnetic order, or give one to a crystal that really has none."], "caution": "Some of these results are doubtful; see the notes after them.", "values": {"largest_longitudinal_e_C_per_m2": null, "largest_longitudinal_d_pC_per_N": null, "largest_shear_d_pC_per_N": null, "size_of_hydrostatic_d_pC_per_N": null, "largest_longitudinal_g_mV_m_per_N": null, "largest_thickness_coupling_k2_percent": null, "largest_shear_thickness_coupling_k2_percent": null, "largest_clamped_film_e31f_C_per_m2": null, "largest_harvesting_figure_GPa": null, "e_C_per_m2": null, "d_pC_per_N": null}, "structure": {"cell": {"a": 6.698, "b": 8.316, "c": 4.759, "beta": 104.14}, "sites": [["Li", "2a", 0, 0, 0], ["Fe", "2a", 0, 0.6231, 0], ["As", "4c", 0.2164, 0.2864, 0.4078], ["O", "2b", 0, 0.2065, 0.5], ["O", "4c", 0.1073, 0.8063, 0.2759], ["O", "4c", 0.169, 0.4666, 0.2564], ["O", "4c", 0.251, 0.6429, 0.8251]], "relaxed_in": "r²SCAN+U (U = 2.5 eV on Fe)", "starting_structure": "a calculated one from the Materials Project"}, "ground_state": {"method": "r²SCAN+U", "program": "dft", "energy_above_hull_meV_per_atom": 0, "magnetic_order": "antiferromagnetic"}, "notes_on_the_results": {"notes": ["No reliable coefficients were found. With the atoms free, the lowest eigenvalue of the elastic constants, which counts a shear's constant twice, is −99.8 GPa. That rests on the vibration at 18 cm⁻¹, a small error in which would change it greatly, so the calculation can't tell whether the crystal is mechanically stable. The lowest eigenvalue belongs to a strain in the proportions ε₄ = 1, ε₆ = −0.9, with x along a and y in the plane of a and b. What the strained cells gave in r²SCAN+U follows. Those numbers are for a cell that is held in this shape, and don't count as results. Elastic constants, with the atoms free and no field: C₁₁ = 162, C₁₂ = 65.5, C₁₃ = 83.7, C₂₂ = 168, C₂₃ = 91.5, C₃₃ = 208, C₄₄ = −0.7, C₅₅ = 62.1, C₆₆ = 11.5, C₁₅ = −9.6, C₂₅ = 4.6, C₃₅ = 9.8 and C₄₆ = 55.0 GPa. Piezoelectric stress coefficients, with x along a and y in the plane of a and b: e₁₄ = 5.81, e₁₆ = −3.91, e₂₁ = −0.15, e₂₂ = 0.48, e₂₃ = 0.13, e₂₅ = 0.28, e₃₄ = −6.48 and e₃₆ = 4.49 C/m².", "The lowest vibration at Γ, at 18 cm⁻¹, is too near zero to tell whether the crystal would distort."]}, "run_times": {"this_property": ["r²SCAN+U finite-difference Γ-point phonons with their ground state (22 atoms, 45 k-points, spin-polarised): 5.3 min on 16 vCPUs (AMD EPYC).", "r²SCAN+U single point with Berry-phase polarisation, 46 runs (22 atoms, 75 k-points, spin-polarised): 12 to 30 s each on 16 vCPUs, summing to 16 min.", "HSE06 single point (22 atoms, 12 k-points, spin-polarised): 25 s on 16 vCPUs (AMD EPYC).", "HSE06 DFPT permittivity and Born charges with their ground state (22 atoms, 12 k-points, further k-points of its own for the field's response, spin-polarised): 3.5 min on 16 vCPUs (AMD EPYC).", "Together these used 6.7 vCPU-hours."]}}